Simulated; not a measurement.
{"formula": "HfTa2AlC2", "space_group": "P6_3/mmc", "property": "optical response and colour of a metal", "method": {"name": "r²SCAN", "program": "dft", "known_error": "In our tests on 21 metals, its reflectance near 633 nm missed the measured one by 4 percentage points in the median, but by 19 to 28 in copper, TiN and AuAl₂, and in an earlier test by 38 in VN."}, "notes": ["The spectrum is that of independent particles, without local fields or spin–orbit coupling. The free electrons' damping isn't calculated, but taken as 0.1 eV. The transitions between bands are smeared by 0.1 eV, and their lifetimes, which would smooth peaks and dips, are left out.", "A reflectance is a flat surface's at normal incidence, and the colour is that of its mirror reflection in daylight. They and ε are means over polarisations. The film is free-standing and has that mean ε, and the sunlight is AM1.5G. The sphere is far smaller than the wavelength, and a value for a range is a mean over photon energy. The dip is the lowest clear local minimum from 390 to 750 nm, and its place is only rough.", "The lowest plasmon is taken as the first energy at which ε₁ rises through zero with an ε₂ under 2, or under 5 if that zero is sharp. The strongest peak of energy loss can lie far higher. Over 8 eV ε₁ often grazes zero, so the plasmon can be many eV wide, and another zero could have counted. Its energy hasn't been tested against measurement."], "structure": {"cell": {"a": 3.146, "c": 19.189}, "sites": [["Hf", "2a", 0, 0, 0], ["Ta", "4f", "1/3", "2/3", 0.1356], ["Al", "2b", 0, 0, 0.25], ["C", "4f", "1/3", "2/3", 0.5733]], "relaxed_in": "r²SCAN", "starting_structure": "a calculated one, made by putting other elements into a structure from the Materials Project or the Crystallography Open Database and relaxing it with the learned potential PET-OMat"}, "values": {"unscreened_plasma_energy_of_free_electrons_eV": 3.86, "least_unscreened_plasma_energy_over_polarisations_eV": 2.32, "polarisation_of_plasmon_and_onset": "across c", "lowest_plasmon_eV": 21.91, "interband_onset_eV": null, "reflectance_percent": {"450 nm": 44, "550 nm": 47, "633 nm": 54, "650 nm": 55}, "permittivity_at_633_nm": {"ε1": 3.3, "ε2": 23}, "dip_in_reflectance": {"wavelength_nm": 450, "reflectance_percent": 44}, "interband_ε2": {"0.5 eV": 18, "0.75 eV": 20, "1 eV": 21, "1.25 eV": 21, "1.5 eV": 19, "2 eV": 21, "3 eV": 17, "5 eV": 9.7}, "colour_CIELAB": {"L*": 75, "a*": 3, "b*": 3, "C*": 4}, "sunlight_absorbed_by_an_opaque_piece_percent": 49, "daylight_through_a_10_nm_film_percent": 25, "width_of_hyperbolic_range_eV": 0.02, "absorption_of_a_small_sphere_in_water_um2_per_um3": {"400 to 700 nm": 12, "700 to 1350 nm": 4.6}, "mean_interband_ε2_from_800_to_2500_nm": 20}, "ground_state": {"method": "r²SCAN", "program": "dft", "energy_above_hull_meV_per_atom": 2, "magnetic_order": "none"}, "notes_on_the_results": {"notes": ["The free electrons' plasma energy is 3.86 eV (4.4 across c and 2.3 along c). The plasmon is given for light polarised across c, where the crystal conducts best. That polarisation's ε₁ first rises through zero at 0.97 eV, but with an ε₂ of 20 that is too damped to count as a plasmon. The lowest zero that is sharp, or has little loss, is the plasmon at 21.91 eV.", "Up to 8 eV, the mean ε₂ of the transitions between bands has local peaks of 28 at 1.8 eV and 18 at 3.3 eV. For light polarised across c, the ε₂ of the transitions between bands is already over 1 at 0.3 eV, the lowest energy that is looked at, so no onset is given. A clear window, in which it stays under 1 just above the plasmon, is looked for only where the plasmon lies under 5 eV.", "The absorption of a small sphere of it in water has no strong, clear peak between 0.5 and 5 eV, but rises to 47 μm² per μm³ by 5 eV. The sphere's plasmon needs ε₁ near −3.5 and a small ε₂.", "From 6.19 eV to 7.23 eV, ε₁ is negative for one polarisation and positive for another, and that is the widest of several such stretches. But to count as hyperbolic it has to be larger in size than ε₂ in both, and no such range is 0.05 eV wide. Within that stretch it comes nearest at 6.48 eV, where ε is −1.1 + 8.7i across c and 1.1 + 8.8i along c."]}, "run_times": {"this_property": ["r²SCAN single point with independent-particle optics (12 atoms, 588 k-points, 82 empty bands): 33 min on 4 vCPUs (AMD EPYC)."]}}